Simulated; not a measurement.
{"formula": "RbFeSi3O8", "space_group": "P-1", "property": "Bader charges", "method": {"name": "r²SCAN+U (U = 2.5 eV on Fe), with Bader's analysis of the density", "program": "our DFT code", "known_error": "In our tests on over 100 crystals, our DFT code's and VASP's mean charges of an element differed by 0.01 e in the median, and by about 0.3 e at most, in perchlorates, where our DFT code's match a calculation with all the electrons."}, "notes": ["Sites are numbered by element in the order of the structure's list, and are given only where an element's atoms differ by 0.05 e or more.", "A Bader charge is not an oxidation state: in a salt it's usually smaller, and in an alloy it also counts how the atoms share the space.", "Our own script averages the atoms' charges, and gives any maximum of the density on a bond between two like atoms of a non-metal or metalloid to those atoms.", "The remaining notes are on the crystal's structure and ground state.", "In our tests on oxides, the gap in r²SCAN with a U missed measured ones by 0.5 eV on average, and was about as often too wide as too narrow.", "r²SCAN+U can choose the wrong magnetic order, or give one to a crystal that really has none."], "structure": {"cell": {"a": 7.414, "b": 7.754, "c": 8.174, "alpha": 111.39, "beta": 104.67, "gamma": 104.43}, "sites": [["Rb", "2i", 0.1398, 0.2941, 0.2821], ["Fe", "2i", 0.208, 0.8137, 0.201], ["Si", "2i", 0.2441, 0.1942, 0.8287], ["Si", "2i", 0.3343, 0.5932, 0.8411], ["Si", "2i", 0.3522, 0.8283, 0.6067], ["O", "2i", 0.0343, 0.1449, 0.8561], ["O", "2i", 0.2051, 0.6484, 0.967], ["O", "2i", 0.2554, 0.7171, 0.3782], ["O", "2i", 0.2501, -0.0122, 0.6873], ["O", "2i", 0.2782, 0.3516, 0.7398], ["O", "2i", 0.2806, 0.6495, 0.6665], ["O", "2i", 0.4065, 0.0683, 0.3037], ["O", "2i", 0.4239, 0.2938, 0.0374]], "relaxed_in": "r²SCAN+U (U = 2.5 eV on Fe)", "starting_structure": "a guess, made by putting other elements into another crystal's structure, and relaxing or resizing it with learned potentials"}, "values": {"mean_charges_e": {"Rb": 0.9, "Fe": 1.94, "Si": 3.34, "O": -1.61}, "charges_of_unlike_sites_e": {"O1": -1.53, "O2": -1.53, "O3": -1.51, "O4": -1.7, "O5": -1.69, "O6": -1.69, "O7": -1.52, "O8": -1.7}, "mean_basin_volumes_Å3": {"Rb": 26.8, "Fe": 9.8, "Si": 2.8, "O": 18.5}}, "ground_state": {"method": "r²SCAN+U", "program": "our DFT code", "energy_above_hull_meV_per_atom": 0, "magnetic_order": "antiferromagnetic"}, "run_times": {"this_property": ["Our DFT code, r²SCAN+U single point with Bader charges (26 atoms, 120 k-points, spin-polarised): 1.7 min on 16 vCPUs (AMD EPYC)."]}}